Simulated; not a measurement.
{"material": "amorphous Mg₀.₈P₀.₂O₁.₃ on InAs", "family": "amorphous insulators on silicon, germanium and other cubic channels", "design": {"channel": "InAs", "host": "Mg", "guest": "P", "share": 0.2, "nitrogen": 0}, "what": "one periodic stack of amorphous Mg₀.₈P₀.₂O₁.₃ and InAs(001), with two interfaces", "formula": "In48Mg64As40O116P16", "method": "A stack is periodic, with two abrupt interfaces on InAs(001), and has no native oxide, interlayer, hydrogen or fixed charge. Both of the channel's faces end in In. The insulator has just enough extra anions to take the electrons of the faces' cut bonds. The insulator was melted and quenched between the faces by the learned potential PET-MAD, with every mass set to 25 u, under restraints that keep the channel whole, its back bonds free of anions, the anions apart and the film unpolarised. Then r²SCAN relaxed it for up to about eight steps at one k-point, with the channel's inner planes held, and lined up the two sides by the potentials at their atoms. The insulator's edges are medians over 6 cells of the glass alone, which PET-MAD quenched and r²SCAN relaxed. They are from PBE0 with 1/ε∞ of exact exchange, in one snapshot of PET-MAD's zero-point and 300 K vibrations. The channel's edges are HSE06's at r²SCAN's lattice, with the valence edge raised as spin–orbit coupling raises r²SCAN's. The code is our DFT code, but for the channel's lattice and spin–orbit shift and the glass's ε∞, which are VASP's.", "check_against_measurements": {"summary": "This method failed its check, against internal photoemission from one group on 12 channels and photoemission from seven groups on silicon. Between channels, a change in the insulator's conduction edge over the channel's valence edge was 0.68 eV off (root mean square), where 0.5 was allowed and predicting no change gives 0.70. A change of insulator was 0.69 eV off for electrons, against 0.64, and 0.87 for holes, against 0.92. Without silica, both were about twice as far off as predicting no change. Against internal photoemission, the conduction edges of insulators other than silica lay 0.5 eV too low on silicon, on average, and 0.5 eV too high on germanium. Barriers for holes were 0.7 eV too high on average, and Al₂O₃'s and HfO₂'s on silicon 0.9 to 2.3 eV too high. Nine of the alloy channels weren't compared, SiGe among them. The channel's gap, which the barrier for electrons subtracts, is unchecked, as are the density, the permittivity and the bonds.", "properties": {}}, "caveats": ["The potential feels no long-range field, and it sets where the ions near the interface end up, and so the interface's dipole. Melting eight pairs again in r²SCAN moved their mean barriers by up to 0.7 eV, and the standard errors leave that out.", "A stack has a gap if r²SCAN gives it over 0.3 eV at its one k-point. The others are averaged in, and the mean is unsound if they are the majority.", "By our own rule, a cell is partly crystallised if its cations' strongest Bragg peak is over half a perfect crystal's. Glassy ones have 0.15 to 0.4 of it, and some lie between.", "The hybrid's gaps of these glasses can miss those of real films by about 2 eV either way. Silica's is 9.9 eV against a measured 8.9 (Afanas'ev and Stesmans, 2000)."], "this_stack": {"electron_barrier_ev": 3.65, "hole_barrier_ev": 2.986, "r2scan_gap_at_one_k_point_ev": 1.271}, "mean_of_all_stacks": {"electron_barrier_ev": 3.631, "hole_barrier_ev": 3.005, "percent_with_a_gap": 100.0}, "partly_crystallised": false, "strongest_bragg_peak_of_the_cations": 0.12, "mean_atom_of_the_channel_faces": {"bonds_to_insulator_anions": 2.062, "bonds_to_insulator_cations": 0.438, "bonds_along_the_face": 0.0, "share_with_under_four_bonds": 0.0}, "largest_force_left_ev_angstrom": 0.06, "quench_ps": 15.0, "structure_from_learned_potential": {"lattice_angstrom": [[12.219, 0.0, 0.0], [0.0, 12.219, 0.0], [0.0, 0.0, 32.959]], "sites_fractional": [["In", 0.9721, 0.9925, 0.4775], ["In", 0.2467, 0.2492, 0.4581], ["In", 0.0088, 0.4976, 0.4569], ["In", 0.216, 0.7205, 0.4505], ["In", 0.4924, 0.9969, 0.4571], ["In", 0.795, 0.2886, 0.4626], ["In", 0.5432, 0.5607, 0.4756], ["In", 0.7641, 0.7633, 0.4609], ["As", 0.1302, 0.3743, 0.4111], ["As", 0.3778, 0.132, 0.4139], ["As", 0.1109, 0.8885, 0.4208], ["As", 0.3862, 0.6223, 0.4189], ["As", 0.6308, 0.3955, 0.4262], ["As", 0.8794, 0.1249, 0.421], ["As", 0.6283, 0.8768, 0.4152], ["As", 0.8766, 0.6256, 0.4157], ["In", 0.0001, 0.2469, 0.3697], ["In", 0.247, 0.9997, 0.3714], ["In", 0.001, 0.7544, 0.371], ["In", 0.2587, 0.5042, 0.3696], ["In", 0.51, 0.2621, 0.3724], ["In", 0.7527, 0.0046, 0.3707], ["In", 0.5002, 0.7505, 0.3702], ["In", 0.7497, 0.5024, 0.3708], ["As", 0.125, 0.125, 0.3244], ["As", 0.375, 0.375, 0.3244], ["As", 0.125, 0.625, 0.3244], ["As", 0.375, 0.875, 0.3244], ["As", 0.625, 0.125, 0.3244], ["As", 0.875, 0.375, 0.3244], ["As", 0.625, 0.625, 0.3244], ["As", 0.875, 0.875, 0.3244], ["In", 0.0, 0.0, 0.278], ["In", 0.25, 0.25, 0.278], ["In", 0.0, 0.5, 0.278], ["In", 0.25, 0.75, 0.278], ["In", 0.5, 0.0, 0.278], ["In", 0.75, 0.25, 0.278], ["In", 0.5, 0.5, 0.278], ["In", 0.75, 0.75, 0.278], ["As", 0.125, 0.375, 0.2317], ["As", 0.375, 0.125, 0.2317], ["As", 0.125, 0.875, 0.2317], ["As", 0.375, 0.625, 0.2317], ["As", 0.625, 0.375, 0.2317], ["As", 0.875, 0.125, 0.2317], ["As", 0.625, 0.875, 0.2317], ["As", 0.875, 0.625, 0.2317], ["In", 0.0, 0.25, 0.1854], ["In", 0.25, 0.0, 0.1854], ["In", 0.0, 0.75, 0.1854], ["In", 0.25, 0.5, 0.1854], ["In", 0.5, 0.25, 0.1854], ["In", 0.75, 0.0, 0.1854], ["In", 0.5, 0.75, 0.1854], ["In", 0.75, 0.5, 0.1854], ["As", 0.125, 0.125, 0.139], ["As", 0.375, 0.375, 0.139], ["As", 0.125, 0.625, 0.139], ["As", 0.375, 0.875, 0.139], ["As", 0.625, 0.125, 0.139], ["As", 0.875, 0.375, 0.139], ["As", 0.625, 0.625, 0.139], ["As", 0.875, 0.875, 0.139], ["In", 0.9954, 0.006, 0.0927], ["In", 0.2426, 0.2582, 0.0932], ["In", 0.9905, 0.5149, 0.0932], ["In", 0.2448, 0.7563, 0.0937], ["In", 0.5019, 0.0013, 0.0918], ["In", 0.7431, 0.2521, 0.0916], ["In", 0.5044, 0.4945, 0.0941], ["In", 0.7501, 0.7534, 0.0912], ["As", 0.1285, 0.403, 0.049], ["As", 0.371, 0.1313, 0.0492], ["As", 0.1286, 0.8876, 0.0447], ["As", 0.3785, 0.6296, 0.0535], ["As", 0.6145, 0.3699, 0.0435], ["As", 0.8733, 0.1322, 0.0461], ["As", 0.6387, 0.8907, 0.0423], ["As", 0.8683, 0.6289, 0.0393], ["In", 0.9768, 0.2997, 0.0115], ["In", 0.2374, 0.0342, 0.0001], ["In", 0.9734, 0.7948, 0.0033], ["In", 0.2782, 0.5042, 0.0021], ["In", 0.4621, 0.2681, 0.9981], ["In", 0.7716, 0.0083, 0.9907], ["In", 0.5274, 0.7279, 0.0114], ["In", 0.7398, 0.4855, 0.9935], ["O", 0.7068, 0.3391, 0.9154], ["O", 0.8999, 0.9028, 0.5898], ["Mg", 0.7332, 0.6349, 0.7605], ["Mg", 0.5559, 0.5259, 0.851], ["Mg", 0.9073, 0.4741, 0.7294], ["O", 0.3819, 0.2563, 0.8001], ["O", 0.1638, 0.3478, 0.6502], ["O", 0.9464, 0.2731, 0.5708], ["O", 0.7036, 0.1154, 0.8382], ["Mg", 0.9534, 0.6209, 0.8141], ["O", 0.7139, 0.5376, 0.6492], ["Mg", 0.6682, 0.9901, 0.8864], ["O", 0.4989, 0.0407, 0.7925], ["O", 0.0103, 0.471, 0.8293], ["O", 0.8454, 0.5375, 0.7809], ["Mg", 0.8507, 0.3802, 0.5469], ["Mg", 0.0573, 0.3313, 0.6065], ["O", 0.6221, 0.8954, 0.837], ["Mg", 0.6486, 0.6895, 0.9309], ["P", 0.9107, 0.1306, 0.6613], ["O", 0.2483, 0.6263, 0.7301], ["Mg", 0.849, 0.4288, 0.8245], ["Mg", 0.0307, 0.9954, 0.588], ["O", 0.506, 0.6683, 0.6097], ["Mg", 0.3503, 0.377, 0.7602], ["P", 0.326, 0.8528, 0.5247], ["Mg", 0.2257, 0.1026, 0.5443], ["O", 0.0604, 0.9933, 0.8815], ["Mg", 0.6235, 0.1817, 0.5325], ["O", 0.4187, 0.4424, 0.8243], ["O", 0.1691, 0.1798, 0.9066], ["Mg", 0.1384, 0.5134, 0.657], ["O", 0.9046, 0.6698, 0.6243], ["O", 0.7893, 0.2874, 0.8103], ["Mg", 0.271, 0.142, 0.8188], ["O", 0.504, 0.8411, 0.7452], ["O", 0.1632, 0.3386, 0.5544], ["O", 0.9671, 0.314, 0.7526], ["O", 0.934, 0.3715, 0.4917], ["O", 0.9903, 0.0311, 0.6567], ["O", 0.3988, 0.2399, 0.6266], ["O", 0.1019, 0.7759, 0.9232], ["O", 0.6477, 0.2165, 0.7462], ["O", 0.2972, 0.8306, 0.6392], ["Mg", 0.4948, 0.8339, 0.6113], ["O", 0.0159, 0.732, 0.8539], ["O", 0.8912, 0.1701, 0.8613], ["O", 0.16, 0.6837, 0.6589], ["Mg", 0.6889, 0.0916, 0.7108], ["Mg", 0.8638, 0.9571, 0.762], ["O", 0.8429, 0.345, 0.979], ["Mg", 0.5642, 0.9828, 0.5574], ["P", 0.8134, 0.8009, 0.883], ["O", 0.3772, 0.2786, 0.7142], ["Mg", 0.9276, 0.0053, 0.9181], ["Mg", 0.4672, 0.9705, 0.8456], ["Mg", 0.3824, 0.6282, 0.5714], ["O", 0.3067, 0.9937, 0.9459], ["Mg", 0.3282, 0.4125, 0.917], ["Mg", 0.5869, 0.7001, 0.5524], ["O", 0.5424, 0.2606, 0.5745], ["O", 0.9792, 0.1639, 0.9339], ["Mg", 0.5203, 0.6817, 0.7489], ["Mg", 0.6071, 0.9294, 0.7802], ["Mg", 0.2141, 0.629, 0.9053], ["Mg", 0.9388, 0.8442, 0.6449], ["Mg", 0.4683, 0.0497, 0.6526], ["O", 0.7152, 0.4763, 0.8582], ["Mg", 0.0662, 0.313, 0.7002], ["P", 0.703, 0.4195, 0.6655], ["P", 0.9448, 0.7282, 0.7346], ["O", 0.3728, 0.8947, 0.4845], ["Mg", 0.2662, 0.5098, 0.8305], ["Mg", 0.0347, 0.1419, 0.7652], ["O", 0.6642, 0.6742, 0.4981], ["O", 0.49, 0.7592, 0.9522], ["O", 0.3052, 0.3711, 0.4993], ["Mg", 0.8427, 0.1447, 0.5637], ["O", 0.9081, 0.918, 0.9702], ["O", 0.7609, 0.5385, 0.9293], ["Mg", 0.1498, 0.6426, 0.5377], ["O", 0.2648, 0.9429, 0.5482], ["O", 0.423, 0.669, 0.6934], ["O", 0.8975, 0.7426, 0.9148], ["O", 0.6892, 0.0813, 0.575], ["Mg", 0.2935, 0.9855, 0.6116], ["Mg", 0.0338, 0.241, 0.5226], ["P", 0.4239, 0.3195, 0.8376], ["O", 0.8237, 0.1187, 0.6282], ["O", 0.86, 0.1134, 0.7872], ["O", 0.7886, 0.7181, 0.8503], ["O", 0.2978, 0.8263, 0.8878], ["P", 0.0957, 0.2153, 0.9414], ["Mg", 0.317, 0.3365, 0.6627], ["O", 0.4886, 0.579, 0.5319], ["O", 0.4952, 0.2076, 0.9425], ["O", 0.3875, 0.8339, 0.8195], ["O", 0.8827, 0.8497, 0.4944], ["O", 0.6497, 0.6805, 0.7086], ["O", 0.5442, 0.2857, 0.8442], ["O", 0.5819, 0.4145, 0.6805], ["O", 0.0375, 0.5925, 0.9103], ["O", 0.5581, 0.0616, 0.5064], ["Mg", 0.3877, 0.9363, 0.7687], ["Mg", 0.3936, 0.8385, 0.6944], ["O", 0.3264, 0.0518, 0.8623], ["O", 0.24, 0.7642, 0.5126], ["Mg", 0.1638, 0.756, 0.7121], ["O", 0.521, 0.8958, 0.6659], ["Mg", 0.4198, 0.8806, 0.9278], ["P", 0.8114, 0.1699, 0.8256], ["O", 0.8661, 0.7833, 0.7646], ["Mg", 0.2894, 0.138, 0.7215], ["O", 0.0781, 0.3396, 0.9424], ["O", 0.7185, 0.8269, 0.9116], ["Mg", 0.6458, 0.8481, 0.6988], ["Mg", 0.1307, 0.539, 0.7511], ["O", 0.5892, 0.1435, 0.669], ["O", 0.152, 0.1596, 0.4963], ["O", 0.5569, 0.6575, 0.8842], ["Mg", 0.8083, 0.2639, 0.7462], ["Mg", 0.8285, 0.2343, 0.9302], ["Mg", 0.1708, 0.9381, 0.769], ["O", 0.3562, 0.2895, 0.8746], ["O", 0.0329, 0.5084, 0.6091], ["O", 0.2103, 0.4759, 0.8829], ["Mg", 0.464, 0.6013, 0.9302], ["O", 0.6342, 0.845, 0.5752], ["O", 0.8807, 0.6406, 0.7112], ["O", 0.418, 0.5185, 0.7413], ["Mg", 0.6626, 0.1917, 0.6197], ["O", 0.3616, 0.1799, 0.5527], ["O", 0.8831, 0.4032, 0.89], ["O", 0.9795, 0.2347, 0.656], ["P", 0.0172, 0.7113, 0.9003], ["O", 0.5133, 0.9899, 0.9023], ["O", 0.2561, 0.5233, 0.5489], ["O", 0.866, 0.9073, 0.8685], ["O", 0.6029, 0.6348, 0.7964], ["O", 0.6145, 0.6041, 0.9807], ["P", 0.3488, 0.5759, 0.7091], ["Mg", 0.5522, 0.3152, 0.9064], ["Mg", 0.7802, 0.678, 0.6649], ["Mg", 0.0255, 0.8984, 0.8365], ["O", 0.7706, 0.0723, 0.9316], ["O", 0.3384, 0.3658, 0.9755], ["O", 0.8525, 0.1323, 0.7034], ["O", 0.1334, 0.1727, 0.9834], ["O", 0.3066, 0.0571, 0.6692], ["Mg", 0.5595, 0.6043, 0.6604], ["O", 0.3112, 0.5008, 0.6746], ["Mg", 0.6185, 0.7403, 0.8405], ["O", 0.7813, 0.4004, 0.7028], ["P", 0.2856, 0.7957, 0.8423], ["Mg", 0.2148, 0.9769, 0.8954], ["O", 0.0195, 0.9713, 0.7805], ["O", 0.2102, 0.4343, 0.7823], ["Mg", 0.9058, 0.7957, 0.5485], ["P", 0.1959, 0.7642, 0.625], ["O", 0.4835, 0.4569, 0.9042], ["O", 0.7761, 0.8402, 0.6587], ["O", 0.0032, 0.8068, 0.7052], ["O", 0.1618, 0.0813, 0.5992], ["P", 0.267, 0.4009, 0.5418], ["P", 0.9451, 0.5879, 0.5921], ["Mg", 0.7458, 0.9274, 0.6062], ["P", 0.766, 0.4429, 0.8991], ["O", 0.9711, 0.0719, 0.5339], ["Mg", 0.0773, 0.3509, 0.7977], ["O", 0.2285, 0.695, 0.5887], ["O", 0.0552, 0.4785, 0.7063], ["O", 0.2666, 0.8577, 0.7324], ["P", 0.4188, 0.2556, 0.5816], ["O", 0.9978, 0.6633, 0.5585], ["Mg", 0.4023, 0.107, 0.9122], ["O", 0.1861, 0.8557, 0.8236], ["O", 0.2754, 0.0531, 0.7708], ["O", 0.101, 0.8448, 0.6174], ["O", 0.3099, 0.582, 0.9474], ["Mg", 0.1477, 0.1112, 0.6588], ["Mg", 0.0522, 0.1443, 0.8641], ["O", 0.0388, 0.6743, 0.7607], ["Mg", 0.5825, 0.1735, 0.7988], ["O", 0.366, 0.3752, 0.573], ["O", 0.4494, 0.9919, 0.5981], ["Mg", 0.0506, 0.4437, 0.8896], ["O", 0.8537, 0.5234, 0.572], ["O", 0.7259, 0.3355, 0.6328], ["O", 0.716, 0.9552, 0.7387], ["O", 0.4134, 0.7975, 0.5513], ["O", 0.1139, 0.2017, 0.8147], ["Mg", 0.5392, 0.268, 0.704], ["O", 0.7569, 0.2599, 0.5237], ["O", 0.114, 0.6098, 0.481], ["O", 0.2666, 0.6703, 0.8428], ["O", 0.1309, 0.1701, 0.7158]]}, "structure_after_r2scan": {"lattice_angstrom": [[12.219, 0.0, 0.0], [0.0, 12.219, 0.0], [0.0, 0.0, 32.959]], "sites_fractional": [["In", 0.9722, 0.9812, 0.4782], ["In", 0.2394, 0.2339, 0.4583], ["In", 0.002, 0.4868, 0.4572], ["In", 0.2112, 0.7099, 0.4508], ["In", 0.4854, 0.9838, 0.4574], ["In", 0.7904, 0.2776, 0.4623], ["In", 0.5383, 0.5492, 0.4752], ["In", 0.7583, 0.7543, 0.4607], ["As", 0.1274, 0.3663, 0.4119], ["As", 0.3758, 0.1236, 0.4142], ["As", 0.1095, 0.8804, 0.4213], ["As", 0.383, 0.6156, 0.419], ["As", 0.6283, 0.3876, 0.4257], ["As", 0.8788, 0.116, 0.4214], ["As", 0.6258, 0.8707, 0.4149], ["As", 0.8738, 0.6191, 0.4157], ["In", 0.9956, 0.2421, 0.3703], ["In", 0.2433, 0.9947, 0.3717], ["In", 0.9976, 0.7506, 0.3714], ["In", 0.2544, 0.499, 0.3703], ["In", 0.5066, 0.2577, 0.373], ["In", 0.7496, 0.0012, 0.3712], ["In", 0.4958, 0.7459, 0.3706], ["In", 0.7459, 0.4978, 0.371], ["As", 0.125, 0.125, 0.3244], ["As", 0.375, 0.375, 0.3244], ["As", 0.125, 0.625, 0.3244], ["As", 0.375, 0.875, 0.3244], ["As", 0.625, 0.125, 0.3244], ["As", 0.875, 0.375, 0.3244], ["As", 0.625, 0.625, 0.3244], ["As", 0.875, 0.875, 0.3244], ["In", 0.0, 0.0, 0.278], ["In", 0.25, 0.25, 0.278], ["In", 0.0, 0.5, 0.278], ["In", 0.25, 0.75, 0.278], ["In", 0.5, 0.0, 0.278], ["In", 0.75, 0.25, 0.278], ["In", 0.5, 0.5, 0.278], ["In", 0.75, 0.75, 0.278], ["As", 0.125, 0.375, 0.2317], ["As", 0.375, 0.125, 0.2317], ["As", 0.125, 0.875, 0.2317], ["As", 0.375, 0.625, 0.2317], ["As", 0.625, 0.375, 0.2317], ["As", 0.875, 0.125, 0.2317], ["As", 0.625, 0.875, 0.2317], ["As", 0.875, 0.625, 0.2317], ["In", 0.0, 0.25, 0.1854], ["In", 0.25, 0.0, 0.1854], ["In", 0.0, 0.75, 0.1854], ["In", 0.25, 0.5, 0.1854], ["In", 0.5, 0.25, 0.1854], ["In", 0.75, 0.0, 0.1854], ["In", 0.5, 0.75, 0.1854], ["In", 0.75, 0.5, 0.1854], ["As", 0.125, 0.125, 0.139], ["As", 0.375, 0.375, 0.139], ["As", 0.125, 0.625, 0.139], ["As", 0.375, 0.875, 0.139], ["As", 0.625, 0.125, 0.139], ["As", 0.875, 0.375, 0.139], ["As", 0.625, 0.625, 0.139], ["As", 0.875, 0.875, 0.139], ["In", 0.9974, 0.0024, 0.0918], ["In", 0.2453, 0.2543, 0.0932], ["In", 0.9942, 0.5114, 0.0928], ["In", 0.247, 0.7531, 0.0934], ["In", 0.5043, 0.9979, 0.0923], ["In", 0.7463, 0.2481, 0.0908], ["In", 0.5064, 0.4923, 0.0935], ["In", 0.7546, 0.7492, 0.0894], ["As", 0.1293, 0.3951, 0.0487], ["As", 0.3737, 0.1263, 0.05], ["As", 0.1288, 0.8802, 0.0445], ["As", 0.3776, 0.6238, 0.0523], ["As", 0.6173, 0.3671, 0.0431], ["As", 0.8743, 0.1262, 0.0446], ["As", 0.636, 0.8861, 0.0422], ["As", 0.8789, 0.6256, 0.0388], ["In", 0.9792, 0.293, 0.0096], ["In", 0.2411, 0.0247, 0.002], ["In", 0.9872, 0.7829, 0.9971], ["In", 0.2779, 0.4935, 0.002], ["In", 0.4665, 0.2598, 0.9988], ["In", 0.7706, 0.9952, 0.9906], ["In", 0.5286, 0.7208, 0.0109], ["In", 0.7506, 0.4825, 0.9953], ["O", 0.6982, 0.3163, 0.9159], ["O", 0.8956, 0.878, 0.5903], ["Mg", 0.7264, 0.6085, 0.7602], ["Mg", 0.5523, 0.5077, 0.8493], ["Mg", 0.9013, 0.4513, 0.7301], ["O", 0.3697, 0.2354, 0.8022], ["O", 0.1571, 0.3254, 0.6504], ["O", 0.9393, 0.2555, 0.5703], ["O", 0.6983, 0.0932, 0.8383], ["Mg", 0.9428, 0.6018, 0.8166], ["O", 0.7062, 0.5138, 0.6494], ["Mg", 0.6637, 0.9708, 0.8862], ["O", 0.4909, 0.0197, 0.7922], ["O", 0.0024, 0.4505, 0.8311], ["O", 0.8392, 0.5147, 0.7819], ["Mg", 0.8428, 0.3632, 0.5474], ["Mg", 0.0495, 0.31, 0.6071], ["O", 0.618, 0.8761, 0.8361], ["Mg", 0.6413, 0.6696, 0.931], ["P", 0.9055, 0.1087, 0.6614], ["O", 0.2417, 0.6019, 0.7307], ["Mg", 0.8418, 0.4062, 0.8251], ["Mg", 0.0237, 0.9744, 0.5904], ["O", 0.5011, 0.6484, 0.6095], ["Mg", 0.3426, 0.3535, 0.761], ["P", 0.3234, 0.8359, 0.5243], ["Mg", 0.2147, 0.0838, 0.5441], ["O", 0.0585, 0.974, 0.8822], ["Mg", 0.618, 0.1655, 0.5325], ["O", 0.4109, 0.4207, 0.8251], ["O", 0.1626, 0.1616, 0.9068], ["Mg", 0.133, 0.4905, 0.6569], ["O", 0.9021, 0.6463, 0.626], ["O", 0.7857, 0.2641, 0.8106], ["Mg", 0.2642, 0.1176, 0.8183], ["O", 0.4959, 0.8168, 0.7464], ["O", 0.156, 0.3212, 0.5531], ["O", 0.9611, 0.2928, 0.753], ["O", 0.928, 0.3594, 0.4917], ["O", 0.9868, 0.011, 0.6567], ["O", 0.392, 0.2201, 0.6269], ["O", 0.0693, 0.7583, 0.9356], ["O", 0.6433, 0.1936, 0.7464], ["O", 0.2938, 0.8104, 0.6389], ["Mg", 0.49, 0.8136, 0.6116], ["O", 0.0181, 0.7092, 0.861], ["O", 0.8869, 0.1449, 0.8613], ["O", 0.1589, 0.6607, 0.6585], ["Mg", 0.6852, 0.0694, 0.7111], ["Mg", 0.8574, 0.9333, 0.7627], ["O", 0.8414, 0.3357, 0.979], ["Mg", 0.5614, 0.9647, 0.5579], ["P", 0.807, 0.7773, 0.8824], ["O", 0.3708, 0.2541, 0.7155], ["Mg", 0.922, 0.9875, 0.9173], ["Mg", 0.4625, 0.9509, 0.8459], ["Mg", 0.3787, 0.6085, 0.5711], ["O", 0.3062, 0.9809, 0.9473], ["Mg", 0.3232, 0.3923, 0.9181], ["Mg", 0.5833, 0.6826, 0.5527], ["O", 0.5333, 0.2416, 0.574], ["O", 0.9737, 0.1444, 0.9348], ["Mg", 0.5138, 0.6582, 0.7489], ["Mg", 0.5991, 0.9085, 0.7794], ["Mg", 0.2006, 0.5956, 0.9033], ["Mg", 0.935, 0.8127, 0.6445], ["Mg", 0.4639, 0.0249, 0.6538], ["O", 0.7087, 0.4531, 0.8586], ["Mg", 0.0592, 0.2908, 0.7004], ["P", 0.6965, 0.3958, 0.666], ["P", 0.9381, 0.7048, 0.7358], ["O", 0.3693, 0.876, 0.4836], ["Mg", 0.2588, 0.4862, 0.8306], ["Mg", 0.0298, 0.1184, 0.7653], ["O", 0.6581, 0.6629, 0.497], ["O", 0.4819, 0.7362, 0.9513], ["O", 0.3017, 0.3523, 0.4992], ["Mg", 0.8382, 0.1259, 0.5637], ["O", 0.9032, 0.9049, 0.9695], ["O", 0.7486, 0.5161, 0.9294], ["Mg", 0.1454, 0.6257, 0.5378], ["O", 0.2634, 0.927, 0.5475], ["O", 0.4163, 0.6441, 0.6938], ["O", 0.8791, 0.7091, 0.9157], ["O", 0.6849, 0.0652, 0.5742], ["Mg", 0.2904, 0.9674, 0.611], ["Mg", 0.0281, 0.2295, 0.5223], ["P", 0.4187, 0.2981, 0.8385], ["O", 0.8186, 0.0943, 0.6283], ["O", 0.8538, 0.0896, 0.7872], ["O", 0.7878, 0.6972, 0.8482], ["O", 0.2803, 0.8104, 0.89], ["P", 0.0898, 0.1952, 0.942], ["Mg", 0.3096, 0.3119, 0.664], ["O", 0.4867, 0.5603, 0.532], ["O", 0.4935, 0.1916, 0.9439], ["O", 0.3806, 0.8124, 0.8231], ["O", 0.8799, 0.8376, 0.4934], ["O", 0.6431, 0.6565, 0.7088], ["O", 0.54, 0.2662, 0.8427], ["O", 0.5758, 0.3891, 0.6811], ["O", 0.0346, 0.5692, 0.9156], ["O", 0.5536, 0.0438, 0.5068], ["Mg", 0.379, 0.9103, 0.7699], ["Mg", 0.3878, 0.8141, 0.6947], ["O", 0.3232, 0.0345, 0.863], ["O", 0.2356, 0.7485, 0.5127], ["Mg", 0.158, 0.7308, 0.712], ["O", 0.516, 0.8716, 0.6668], ["Mg", 0.4133, 0.8633, 0.9286], ["P", 0.8066, 0.1463, 0.8256], ["O", 0.8592, 0.7622, 0.7649], ["Mg", 0.2829, 0.1131, 0.7222], ["O", 0.0716, 0.3197, 0.9439], ["O", 0.7096, 0.8065, 0.9089], ["Mg", 0.6421, 0.824, 0.6988], ["Mg", 0.1228, 0.5163, 0.7515], ["O", 0.5839, 0.1197, 0.6696], ["O", 0.1418, 0.1418, 0.4952], ["O", 0.5527, 0.64, 0.8826], ["Mg", 0.803, 0.2417, 0.7463], ["Mg", 0.8223, 0.2162, 0.9309], ["Mg", 0.1622, 0.9115, 0.7685], ["O", 0.3612, 0.2682, 0.8778], ["O", 0.0289, 0.4873, 0.6083], ["O", 0.2015, 0.446, 0.8823], ["Mg", 0.4449, 0.5932, 0.9232], ["O", 0.6304, 0.8263, 0.5756], ["O", 0.8735, 0.617, 0.7126], ["O", 0.4112, 0.4943, 0.7423], ["Mg", 0.6567, 0.1688, 0.6204], ["O", 0.3512, 0.1604, 0.5532], ["O", 0.8751, 0.3803, 0.8916], ["O", 0.9714, 0.2145, 0.656], ["P", 0.0036, 0.6869, 0.9067], ["O", 0.5092, 0.97, 0.9024], ["O", 0.2512, 0.5051, 0.5476], ["O", 0.8674, 0.881, 0.87], ["O", 0.5965, 0.6109, 0.7964], ["O", 0.6423, 0.6155, 0.9867], ["P", 0.3423, 0.5513, 0.7098], ["Mg", 0.5432, 0.2995, 0.9063], ["Mg", 0.7747, 0.6524, 0.6658], ["Mg", 0.0229, 0.8755, 0.8383], ["O", 0.7659, 0.0546, 0.9309], ["O", 0.3387, 0.3533, 0.9769], ["O", 0.8477, 0.1096, 0.7035], ["O", 0.1304, 0.1545, 0.9836], ["O", 0.3019, 0.0355, 0.6694], ["Mg", 0.5524, 0.5817, 0.66], ["O", 0.3053, 0.4758, 0.6754], ["Mg", 0.6137, 0.7213, 0.839], ["O", 0.7755, 0.3783, 0.7031], ["P", 0.2765, 0.7745, 0.8448], ["Mg", 0.2117, 0.9687, 0.8976], ["O", 0.0128, 0.9471, 0.7817], ["O", 0.202, 0.4114, 0.7825], ["Mg", 0.9028, 0.7781, 0.5468], ["P", 0.1929, 0.7432, 0.6251], ["O", 0.477, 0.4433, 0.9045], ["O", 0.7716, 0.8142, 0.659], ["O", 0.9982, 0.7805, 0.7058], ["O", 0.1559, 0.0605, 0.5995], ["P", 0.2614, 0.3824, 0.5414], ["P", 0.9409, 0.568, 0.5924], ["Mg", 0.7434, 0.9034, 0.6074], ["P", 0.7571, 0.4199, 0.8999], ["O", 0.9678, 0.0526, 0.5355], ["Mg", 0.0692, 0.329, 0.7987], ["O", 0.2255, 0.6757, 0.5882], ["O", 0.0487, 0.457, 0.7063], ["O", 0.2602, 0.8324, 0.7323], ["P", 0.4104, 0.2356, 0.5818], ["O", 0.9925, 0.6448, 0.5589], ["Mg", 0.4027, 0.0909, 0.9129], ["O", 0.178, 0.8266, 0.8228], ["O", 0.2663, 0.0271, 0.7712], ["O", 0.0966, 0.8223, 0.6181], ["O", 0.2991, 0.5627, 0.9453], ["Mg", 0.1431, 0.0883, 0.6591], ["Mg", 0.0472, 0.1238, 0.8639], ["O", 0.0306, 0.651, 0.7626], ["Mg", 0.5783, 0.1511, 0.7988], ["O", 0.3574, 0.3558, 0.5734], ["O", 0.4471, 0.9717, 0.5987], ["Mg", 0.0407, 0.4199, 0.8909], ["O", 0.8478, 0.5062, 0.5722], ["O", 0.7201, 0.3118, 0.6333], ["O", 0.7098, 0.9322, 0.7386], ["O", 0.4106, 0.7793, 0.5504], ["O", 0.1083, 0.1795, 0.8146], ["Mg", 0.5327, 0.2436, 0.7047], ["O", 0.7506, 0.2446, 0.5225], ["O", 0.1078, 0.5993, 0.4806], ["O", 0.2641, 0.6472, 0.8468], ["O", 0.125, 0.1479, 0.7159]]}, "definitions": "The barrier for holes is the channel's valence edge less the insulator's, and that for electrons is the insulator's conduction edge less the channel's. By our own rule, the glass's valence edge passes over one filled level for every 20 anions, which in oxides usually puts it 0.2 to 0.7 eV under the highest, and with nitrogen can put it further. Its conduction edge passes over up to as many empty levels that are spread over fewer than ten atoms.", "run_times": ["r²SCAN and HSE06 on the channel's crystal in our DFT code (8 atoms): 52 s on 16 vCPUs (AMD EPYC).", "melt, quench and vibrations of the glass with PET-MAD, 6 runs (115 atoms): 2,788 to 2,899 s each on 4 vCPUs (AMD EPYC).", "r²SCAN relaxation of the glass in our DFT code, 6 runs (115 atoms): 151 to 711 s each on 16 vCPUs (AMD EPYC, Intel Xeon).", "levels of the glass in our DFT code, once with HSE06 and twice with dielectric-dependent PBE0, 6 runs (115 atoms): 219 to 520 s each on 16 vCPUs (AMD EPYC, Intel Xeon).", "melt and quench of the insulator on the channel with PET-MAD, 10 runs (284 atoms): 658 to 1,553 s each on 16 vCPUs (AMD EPYC, Intel Xeon).", "r²SCAN relaxation of the stack in our DFT code, 10 runs (284 atoms): 300 to 1,364 s each on 16 vCPUs (AMD EPYC, Intel Xeon)."]}